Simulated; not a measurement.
{"formula": "Ni4CuZn5", "space_group": "P4/mmm", "property": "plasma frequency and Fermi velocity", "method": {"name": "r²SCAN", "program": "The DFT code and BoltzTraP2 26.3.1", "known_error": "In our tests on 28 metals, its plasma frequencies missed the measured ones by 13% in the median and were mostly too high, most of all in the magnets Fe and FeSn, at 1.7 and 2.6 times the measured."}, "notes": ["BoltzTraP2 interpolated the bands from 180 irreducible k-points. The sums over the Fermi surface are at 300 K, without spin–orbit coupling. The plasma frequency is Drude's, unscreened. All electrons are taken to have one mean free path λ, which isn't calculated. Correlations that make electrons heavier are left out."], "structure": {"cell": {"a": 2.69, "c": 16.236}, "sites": [["Ni", "2g", 0, 0, 0.2047], ["Ni", "2g", 0, 0, 0.4016], ["Cu", "1a", 0, 0, 0], ["Zn", "1d", 0.5, 0.5, 0.5], ["Zn", "2h", 0.5, 0.5, 0.1065], ["Zn", "2h", 0.5, 0.5, 0.3035]], "relaxed_in": "r²SCAN", "starting_structure": "a calculated one from the Alexandria database"}, "values": {"plasma_frequency_eV": 6.24, "rms_fermi_velocity_1e5_m_per_s": 7.33, "resistivity_times_mean_free_path_1e-16_ohm_m2": 10.2, "lowest_plasma_frequency_eV": 5.5, "highest_plasma_frequency_eV": 7.51, "resistivity_times_mean_free_path_along_best_axis_1e-16_ohm_m2": 7.95, "resistivity_times_mean_free_path_along_worst_axis_1e-16_ohm_m2": 11.9}, "ground_state": {"method": "r²SCAN", "program": "dft", "energy_above_hull_meV_per_atom": 3, "magnetic_order": "none"}, "notes_on_the_results": {"notes": ["The plasma frequency is 5.50 eV in the ab plane and 7.51 along c, with a root mean square of 6.24. On their own k-mesh, these sums have 0.33 states per eV and atom at the Fermi level.", "The resistivity times λ is 11.9 × 10⁻¹⁶ Ω m² in the ab plane and 7.95 along c, with a harmonic mean of 10.2."]}, "run_times": {"this_property": ["r²SCAN single point with band energies (10 atoms, 400 k-points, bands at 77 k-points): 21 s on 4 vCPUs (AMD EPYC).", "r²SCAN single point with band energies, 2 runs (10 atoms, 400 k-points): 10 s (bands at 180 k-points) and 14 s (bands at 320 k-points) on 16 vCPUs (AMD EPYC).", "BoltzTraP2, band interpolation and Boltzmann transport, 2 runs (10 atoms, 14 bands): 18 s (180 irreducible k-points) and 21 s (77 irreducible k-points) on 4 vCPUs (Intel Xeon).", "Together these used 10 vCPU-minutes."]}}